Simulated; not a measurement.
{"formula": "Sc6Sn2N", "space_group": "Fm-3m", "property": "relaxed structure and formation energy", "method": {"name": "r²SCAN", "program": "dft", "known_error": "On alloys and other crystals with few anions or none in our tests, it missed measured formation enthalpies by 0.05 eV per atom and volumes by 1.5% on average. Its competing phases and elements may have used any of our builds. Put on one zero, their energies agreed within 0.13 meV per atom in nine of ten, but about one magnetic run in fifty ended in another state."}, "notes": ["A learned potential took the relaxation's first steps, and DFT finished it. No distortion of lower symmetry was looked for, except any that an order of spins or orbitals brings, so the crystal may be unstable against one.", "The hull is built from a list of measured and predicted phases of these elements, in the same method. Most of those were relaxed by a learned potential and then loosely by DFT, which in a few left the potential's cell as it was.", "In our tests the cohesive energies of 22 transition metals missed by 0.4 eV per atom on average, and a compound carries its elements' errors in proportion.", "The states at the Fermi level are averaged over about 0.1 eV.", "The formation energy is relative to hcp Sc (ferromagnetic in r²SCAN, unlike the real metal; the moments lower that metal by about 40 meV per Sc atom), grey Sn and N₂ molecules.", "Our list of phases has no other structure of this formula, so none was compared.", "r²SCAN can give a metal moments that are too large, or that the real one lacks, and can choose the wrong order."], "structure": {"cell": {"a": 8.978}, "sites": [["Sc", "24e", 0.2485, 0, 0], ["Sn", "8c", 0.25, 0.25, 0.25], ["N", "4a", 0, 0, 0]], "relaxed_in": "r²SCAN", "before_relaxation": {"source": "a calculated one from the Alexandria database", "space_group": "Fm-3m", "cell": {"a": 9.001}, "sites": [["Sc", "24e", 0.2451, 0, 0], ["Sn", "8c", 0.25, 0.25, 0.25], ["N", "4a", 0, 0, 0]]}}, "values": {"formation_energy_eV_per_atom": -0.91, "energy_above_hull_meV_per_atom": 35, "cohesive_energy_eV_per_atom": 4.85, "band_gap_eV": 0.0, "states_at_fermi_level_per_eV_per_atom": 0.61, "unenhanced_sommerfeld_coefficient_mJ_per_K2_per_mol_of_atoms": 1.44, "density_g_per_cm3": 4.78, "volume_Å3_per_atom": 20.1, "magnetic_order": "ferromagnetic", "kind_of_order_is_decided_in_this_method": true, "net_moment_μB_per_formula_unit": 4.43, "dimensions_of_bonding": 3, "is_polar": false, "nearest_neighbours_Å": {"Sc–N": 2.23, "Sc–Sn": 3.17}, "neighbours": {"Sc": "1 N at 2.23 Å, 8 Sc (4 at 3.16 and 4 at 3.19 Å) and 4 Sn at 3.17 Å", "Sn": "12 Sc at 3.17 Å [cuboctahedron]", "N": "6 Sc at 2.23 Å [NSc₆ octahedron]"}, "lowest_mixture_of_other_formulas": [{"formula": "Sc3SnN", "space_group": "Pm-3m", "share_of_atoms": 0.556, "formation_energy_eV_per_atom": -1.293, "structure_is_from": "OQMD"}, {"formula": "Sc3Sn", "space_group": "P6_3/mmc", "share_of_atoms": 0.444, "formation_energy_eV_per_atom": -0.509, "structure_is_from": "the Materials Project"}], "energy_above_that_mixture_meV_per_atom": 35}, "notes_on_the_results": {"notes": ["Its bands and formation energy have no values with spin–orbit coupling, since the further runs for that didn't find the crystal's magnetic state again. Those runs have no gap, with the coupling or without it."]}, "run_times": {"relaxation_and_ground_state": ["The learned potential PET-MAD, first guess at the structure, which DFT may not use (9 atoms): 15 s on 4 vCPUs (AMD EPYC).", "r²SCAN single point, 8 runs (9 atoms): from 6 s (6×6×6 k-mesh, light settings) to 23 s (6×6×6 k-mesh, spin-polarised, light settings) on 4 vCPUs (AMD EPYC), summing to 1.9 min.", "r²SCAN single point, 6 runs (18 atoms, spin-polarised): from 8 s (108 k-points, light settings) to 20 s (256 k-points) on 16 vCPUs (AMD EPYC), summing to 70 s.", "r²SCAN relaxation, 2 runs (spin-polarised): 10 s (9 atoms, 6×6×6 k-mesh, 4 steps) and 18 s (18 atoms, 108 k-points, 5 steps) on 16 vCPUs (AMD EPYC).", "r²SCAN relaxation (9 atoms, 6×6×6 k-mesh, 5 steps): 10 s on 4 vCPUs (AMD EPYC).", "r²SCAN single point with band energies (9 atoms, 8×8×8 k-mesh, bands at 68 k-points, spin-polarised): 12 s on 16 vCPUs (AMD EPYC).", "r²SCAN single point with density of states (9 atoms, 5×5×5 k-mesh, 10×10×10 k-mesh for the density of states, spin-polarised): 19 s on 4 vCPUs (AMD EPYC).", "r²SCAN+SOC single point with density of states (9 atoms, 5×5×5 k-mesh, 10×10×10 k-mesh for the density of states): 28 s on 16 vCPUs (AMD EPYC).", "Together these used 47 vCPU-minutes."]}}